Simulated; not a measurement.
{"property": "capture of carriers at a defect's level", "host": "monoclinic HfO₂", "formula": "HfO2", "space_group": "P2_1/c", "defect": "C on a site of O", "symbol": "C_O", "level": "(+1/0)", "lies_on": "site 1 of O's 2 kinds (4 Hf at a mean 2.20 Å in the crystal)", "method": "Every value is calculated by DFT, and not measured, in our plane-wave PAW DFT code. Each is under its method's name: the screened hybrid HSE06; DD-r²SCAN, which is r²SCAN with a share of 1/ε∞ = 0.22 of unscreened exact exchange; the middle-range hybrid HISS; or plain r²SCAN, whose gap is too narrow. The cell has 144 sites, on r²SCAN's lattice, with one mean-value k-point and smooth cutoffs centred on 510 eV (HSE06 and HISS) and 540 eV (DD-r²SCAN and r²SCAN). Each charge's start came from a search of many sites, shapes and spins in r²SCAN and HSE06, on an earlier build. HSE06 relaxed those starts. To find two states that a downhill path joins, one charge's structure is then given the other charge and relaxed. Each method relaxed both states at those spins, and followed each along the line through the minima, with closed shells kept unpolarised. Lower electronic states were searched for at both minima's structures, and not at the other points. The points take a looser SCF tolerance than the default, which moved a test's energy by under 0.2 meV. Where the carrier leaves its orbital on the defect, the difference of the two curves is extended as a straight line. Levels have Kumagai and Oba's correction (Phys. Rev. B 89, 195205), and count from that method's own band edges. The ions beyond the cell are added, as a second vibration that a point charge displaces, to the relaxation energies, Huang–Rhys factors, light, barriers and cross-sections. Cross-sections follow Alkauskas, Yan and Van de Walle (Phys. Rev. B 90, 075202), on each method's anharmonic curves. All take HSE06's electron–phonon coupling with the bands within 26 meV of the edge, uncorrected for the cell's charge, and a point charge's Sommerfeld factor at HSE06's harmonic mean mass. That analysis is by our own code. There is no spin–orbit coupling, dispersion term, vibrational entropy or narrowing of the gap by vibrations.", "lab_check": {"result": "This kind missed most of the marks that were set before it was compared with measurements. Only its levels passed. The figures are HSE06's, mostly for Si, Ge and GaN, and no gate oxide or silicon nitride was checked.", "levels": "Passed in HSE06 and DD-r²SCAN, and missed in the other two. 55 of 57 were found, and missed by 0.13 eV on average (10% of the gap), and by up to 0.67. DD-r²SCAN's missed by 0.13, HISS's by 0.18 and r²SCAN's by 0.28. Differences within a host missed by 0.14 eV, which is 90% of their mean size, though those over 0.2 eV had the right sign in 93% of pairs. The only three in oxides (Ga₂O₃ and ZnO) were all about 0.4 eV too shallow (34 to 71% of their depth). HSE06's gaps of GaN and AlN are 8% too narrow, and the other hybrids' 5 to 16% too wide. Oxides' gaps may be further off.", "relaxation_energies": "Missed. 20 were too large by 0.17 eV on average (53% of the measured mean), as an offset and not a factor, and the other hybrids' were larger still. In GaN about 0.07 eV of that comes from how the measured ones are defined. Changes within a host were good to 28%, and those over 0.1 eV had the right sign in 96% of pairs. Ten phonon energies were 37% too low, largely as they leave out the ions beyond the cell.", "light": "Missed. All 16 energies were too low, by 0.45 eV on average (17%; DD-r²SCAN's missed by 12% and HISS's by 11%) and by up to 1.3 in ZnO, though changes over 0.2 eV within a host all had the right sign. Ten widths in GaN were within 11% on average, but their order was unreliable.", "cross_sections": "Missed badly. 30 of 44 got a value. The 16 that release under three times their relaxation energy were off by a median factor of 10, and by up to 10⁵. The other 14 were off by a median factor of about 6,000, and by up to 10¹⁰ or more, nearly all too low, as were all 7 at attractive centres.", "barriers": "Missed. The cross-sections' own had a value for only 11, which missed by 0.02 eV on average, or as much as their size. Of the 16 classical barriers on the curves, 8 were under 0.1 eV, and the rest were 0.12 to 2.3 eV. So a high barrier or a small cross-section here doesn't show that the real capture is slow."}, "known_error": "A random sample, of 69 levels of 25 defects, was repeated in HSE06 in a cell about twice as large, at one k-point. In gaps over 2 eV the levels moved by 0.3% of the gap on average, the relaxation energies by 1.5% of their mean and the barriers by 5% of theirs. In narrower gaps those were 1.3%, 7% and 27%, the last mostly in a few cases. Cross-sections typically moved under twofold, but at worst by over 10⁵ (in Ge). By the later, fuller set of those repeats, about one in nine distances between the minima, and one in seven Huang–Rhys factors, moved by 10% or more. Searching 26 crossings in all coordinates changed their barriers by about 20% of their mean, and lowered 5 by over 0.1 eV. In a small cell, VASP's HSE06 repeated 172 sums of the two relaxation energies to 0.3% of their mean in the wider gaps, and to 0.5% in the narrower. In one more it ended in another electronic state, and was 55% higher. A barrier that rests on an extended curve is rough. Searching 61 defects again, with three times the random moves, found a lower state at 7 of their 183 stable charges (4%).", "definitions": "Q is the mass-weighted distance along the straight line from the higher charge's minimum (x = 0) to the lower's (x = 1). A charge's relaxation energy is its energy at the other's structure above its own minimum. Its phonon energy is from the cell's curvature along Q about that minimum, and its Huang–Rhys factor counts the phonons in its relaxation. A barrier on the curves is the least classical energy at which the two states meet, with the carrier at its band's edge. Tunnelling or a crossing off the line can make a real activation energy far lower, and a repulsive centre's field adds to it. Marcus's is (released − λ)²/4λ, for the mean relaxation energy λ, where the two are within twofold. A capture is inverted if it releases more than the final charge's relaxation energy. Light's energies are vertical ones, between the level and that band's edge. They're given where they lie in the gap and both charges keep the carrier on the defect, and don't show that it glows. A width is at half height, for a Gaussian. It takes one vibration along the line for all those in the cell, and so is narrower than they would give wherever soft and stiff ones both take part. A cross-section is for direct capture by many phonons alone, into one final structure, and is the coefficient over √(3kT/m), with the density-of-states mass. It leaves out capture through excited or hydrogen-like states, other vibrations, Auger capture and light, so a real one can be far larger. The carrier is taken to be in its band, though many oxides trap holes by themselves. A host's atom between the sites, with an empty site beside it, has sometimes just swung aside by about 1 Å, with its bonds whole. A small v is a vacancy.", "notes_with_values_in_HSE06_unless_they_name_another_method": ["In this host HSE06 traps a hole with no defect, about 0.11 eV from its band's edge. So a defect binds one only by as much as its level is deeper than that.", "Some of these results are doubtful; see the notes after them."], "band_gap_eV": {"HSE06": 5.72, "DD-r²SCAN": 6.58, "HISS": 6.58, "r²SCAN": 4.59}, "level_above_valence_band_eV": {"HSE06": 2.84, "DD-r²SCAN": 3.35, "HISS": 3.47, "r²SCAN": 2.09}, "distance_between_the_minima_u½Å": {"HSE06": 2.94, "DD-r²SCAN": 2.95, "HISS": 2.94, "r²SCAN": 2.92}, "longest_move_of_an_atom_Å": {"HSE06": 0.18, "DD-r²SCAN": 0.17, "HISS": 0.15, "r²SCAN": 0.17}, "part_of_each_relaxation_energy_from_ions_beyond_the_cell_eV": 0.28, "states": [{"charge": 1, "net_spin_μB": 1, "structure_in_HSE06": "One C lies 0.52 Å from a 4-fold site of O, with 1 O at 1.42 Å and 4 Hf at 2.15 to 2.44 Å. Of the host's other atoms, these have drawn apart: Hf–O from 2.05 to 2.74 Å.", "relaxation_energy_eV": {"HSE06": 1.21, "DD-r²SCAN": 1.25, "HISS": 1.3, "r²SCAN": 1.14}, "phonon_energy_meV": {"HSE06": 31, "DD-r²SCAN": 31, "HISS": 32, "r²SCAN": 30}, "Huang_Rhys_factor": {"HSE06": 34.0, "DD-r²SCAN": 34.0, "HISS": 35.0, "r²SCAN": 32.0}}, {"charge": 0, "net_spin_μB": 0, "structure_in_HSE06": "One C lies 0.38 Å from a 4-fold site of O, with 1 O at 1.58 Å and 4 Hf at 2.11 to 2.28 Å. Of the host's other atoms, these have drawn together: Hf–O from 3.57 to 2.89 Å. Of the host's other atoms, these have drawn apart: Hf–O from 2.05 to 2.68 Å.", "relaxation_energy_eV": {"HSE06": 1.19, "DD-r²SCAN": 1.23, "HISS": 1.27, "r²SCAN": 1.14}, "phonon_energy_meV": {"HSE06": 30, "DD-r²SCAN": 30, "HISS": 31, "r²SCAN": 29}, "Huang_Rhys_factor": {"HSE06": 34.0, "DD-r²SCAN": 35.0, "HISS": 35.0, "r²SCAN": 33.0}}], "electron_capture": {"reaction": "C_O(+1) + e⁻ → C_O(0)", "centre": "attractive", "energy_released_eV": {"HSE06": 2.88, "DD-r²SCAN": 3.23, "HISS": 3.1, "r²SCAN": 2.5}, "Marcus's_barrier_eV": {"HSE06": 0.58, "DD-r²SCAN": 0.8, "HISS": 0.65, "r²SCAN": 0.4}, "emitted_light_eV": {"HSE06": 1.68, "DD-r²SCAN": 2.0, "HISS": 1.83, "r²SCAN": 1.36}, "its_width_at_0_K_eV": {"HSE06": 0.52, "DD-r²SCAN": 0.53, "HISS": 0.54, "r²SCAN": 0.51}, "absorbed_light_that_frees_the_carrier_eV": {"HSE06": 4.09, "DD-r²SCAN": 4.48, "HISS": 4.4, "r²SCAN": 3.64}, "doubts_on_the_cross_section": "With the coupling at C_O(+1) instead, HSE06 gives 5.1e-21 cm². An attractive centre often captures much faster through its hydrogen-like states.", "direct_multiphonon_cross_section_at_300_K_cm²": {"HSE06": 6.3e-20, "DD-r²SCAN": 4.4e-22, "HISS": 1.2e-20, "r²SCAN": 4.9e-18}, "its_range_among_the_hybrids_in_decades": 2.2, "in_HSE06": {"coupling_eV_per_u½Å": 0.028, "coupling_taken_at": "C_O(0)", "Sommerfeld_factor_at_300_K": 10.0, "coefficient_at_300_K_cm³_per_s": 5.9e-13, "cross_section_cm²": {"150 K": 8.1e-21, "450 K": 5.6e-19}, "its_activation_energy_near_300_K_eV": 0.12}}, "hole_capture": {"reaction": "C_O(0) + h⁺ → C_O(+1)", "centre": "neutral", "energy_released_eV": {"HSE06": 2.84, "DD-r²SCAN": 3.35, "HISS": 3.47, "r²SCAN": 2.09}, "Marcus's_barrier_eV": {"HSE06": 0.56, "DD-r²SCAN": 0.89, "HISS": 0.94, "r²SCAN": 0.2}, "emitted_light_eV": {"HSE06": 1.63, "DD-r²SCAN": 2.1, "HISS": 2.18, "r²SCAN": 0.94}, "its_width_at_0_K_eV": {"HSE06": 0.53, "DD-r²SCAN": 0.54, "HISS": 0.55, "r²SCAN": 0.51}, "absorbed_light_that_frees_the_carrier_eV": {"HSE06": 4.03, "DD-r²SCAN": 4.58, "HISS": 4.74, "r²SCAN": 3.22}, "direct_multiphonon_cross_section_at_300_K_cm²": {"HSE06": 9.5e-23, "DD-r²SCAN": "under 1e-24", "HISS": "under 1e-24", "r²SCAN": 4.4e-19}, "in_HSE06": {"coupling_eV_per_u½Å": 0.0016, "coupling_taken_at": "C_O(+1)", "Sommerfeld_factor_at_300_K": 1.0, "coefficient_at_300_K_cm³_per_s": 6.3e-16, "cross_section_cm²": {"150 K": 8.6e-24, "450 K": 9.6e-22}, "its_activation_energy_near_300_K_eV": 0.13}}, "agreement_between_methods": {"the_level_lies": {"in the gap's lower half": "HSE06 and r²SCAN", "in the gap's upper half": "DD-r²SCAN and HISS"}, "the_lower_barrier_on_the_curves_is": {"the hole's": "HSE06 and r²SCAN", "neither, within 0.05 eV or both too high": "DD-r²SCAN", "the electron's": "HISS"}, "the_electron's_capture_is": {"inverted": "HSE06, DD-r²SCAN, HISS and r²SCAN"}, "the_hole's_capture_is": {"inverted": "HSE06, DD-r²SCAN, HISS and r²SCAN"}, "range_of_λ_among_the_hybrids_as_percent_of_its_mean": 6}, "atoms_in_HSE06": {"orbital_that_takes_the_carrier": "By Löwdin's projections at x = 0.5 and one k-point, which can make like atoms differ, it has 49% on C1 (mostly p), 14% on O1 (mostly p), 8% on Hf3 (mostly d) and 7% on Hf4 (mostly d), and 1% on the half of the atoms that is furthest from the defect.", "bonds_and_near_distances_that_change_most_Å_from_+1_to_0": ["Hf3–O1 3.111 → 2.886", "Hf3–C1 2.439 → 2.272", "Hf4–C1 2.443 → 2.280", "C1–O1 1.423 → 1.575", "Hf3–O5 2.021 → 2.120", "Hf4–O6 2.115 → 2.195"], "columns": "atom | place at x = 0, in Å from the defect's middle | move to x = 1, in Å | moments at x = 0 and 1, in μB | Bader charges likewise", "nearest_atoms": ["C1 | 0.00 0.00 0.00 | 0.14 0.00 0.03 | 0.47 0.00 | -0.66 -1.18", "O1 | -1.26 -0.32 -0.58 | 0.07 -0.13 -0.10 | 0.18 0.00 | -1.20 -1.18", "Hf1 | -1.15 -1.19 1.37 | 0.06 0.06 -0.05 | 0.03 0.00 | 2.65 2.62", "Hf2 | -0.54 1.30 -1.69 | -0.01 -0.03 0.08 | 0.02 0.00 | 2.67 2.67", "Hf3 | 1.56 -1.53 -1.09 | -0.08 0.04 0.03 | 0.10 0.00 | 2.73 2.71", "Hf4 | 1.10 1.53 1.55 | -0.05 -0.04 -0.06 | 0.07 0.00 | 2.73 2.70", "O2 | 0.03 2.64 -0.12 | -0.01 0.06 -0.02 | 0.03 0.00 | -1.40 -1.41", "O3 | 0.00 -2.67 -0.03 | 0.01 -0.07 0.01 | 0.02 0.00 | -1.40 -1.40", "O4 | 0.96 -0.01 -2.55 | 0.01 0.01 -0.02 | 0.01 0.00 | -1.41 -1.41", "O5 | 2.75 -3.00 -1.79 | -0.01 -0.03 0.01 | 0.02 0.00 | -1.35 -1.36", "O6 | 1.87 2.19 3.41 | -0.01 -0.01 0.01 | 0.01 0.00 | -1.35 -1.36"]}, "curves_in_HSE06": {"columns": "x | Q in u½Å | the cell's energy in eV above its own minimum, of C_O(+1) | of C_O(0). Brackets mark a point that the curve leaves out, as one charge's electrons are changing their state there or before it, and a dash one that wasn't obtained.", "points": ["-1.58 | -4.65 | 2.601 | (5.775)", "-1.17 | -3.44 | 1.405 | 4.203", "-0.77 | -2.28 | 0.606 | 2.846", "-0.38 | -1.13 | 0.145 | 1.736", "0.00 | 0.00 | 0.000 | 0.910", "0.25 | 0.74 | 0.060 | 0.512", "0.50 | 1.47 | 0.238 | 0.228", "0.75 | 2.21 | 0.529 | 0.057", "1.00 | 2.94 | 0.928 | 0.000", "1.39 | 4.09 | 1.759 | 0.141", "1.81 | 5.32 | 2.894 | 0.602", "2.23 | 6.56 | (4.190) | 1.404", "2.67 | 7.84 | – | 2.606"]}, "host_crystal": {"primitive_cell_Å": ["5.1136 0.0000 -0.0068", "0.0000 5.1816 0.0000", "-0.8647 0.0000 5.2237"], "supercell_matrix": [[-1, 2, -1], [1, 2, 1], [2, -1, -1]], "nearest_image_Å": 12.4, "means_over_directions_in_r²SCAN": {"optical_permittivity": 4.55, "static_permittivity": 17.6, "mean_longitudinal_optical_phonon_meV": 83}, "masses_of_one_band_and_valley_in_HSE06": {"electron": {"density_of_states": 1.6, "harmonic_mean": 1.3}, "hole": {"density_of_states": 3.1, "harmonic_mean": 2.7}}}, "notes_on_the_results": {"notes_with_values_in_HSE06_unless_they_name_another_method": ["This C_O(+1) lies 0.25 eV above the lowest that was found at that charge, which lies on site 2 of O's 2 kinds (3 Hf at a mean 2.08 Å in the crystal). The level between the two charges' lowest states, which needs a change of site, is at 3.09 eV from the valence band's edge.", "C_O(0) is never the lowest charge (a negative U), by at least 0.11 eV: +1 and -2 are equal at 2.99 eV from the valence band's edge, though their lowest states and its own aren't all on one kind of site.", "In r²SCAN the search's lowest C_O(0) had a net spin of 2 μB, but that method's values here are at HSE06's spin."]}, "run_times": ["HSE06 relaxation and search for lower electronic states in our DFT code, 4 runs (144 atoms): 31 to 38 s each on one H100.", "HSE06 in our DFT code: both charges' relaxations, the points of both curves, and the searches for lower electronic states (144 atoms): 232 s on one H100.", "HSE06 relaxation of the perfect supercell, and band edges in the primitive cell, in our DFT code (144 atoms): 19 s on one H200.", "HSE06 electron–phonon couplings with the band edges in our DFT code (144 atoms): 153 s on one H100.", "DD-r²SCAN in our DFT code: both charges' relaxations, the points of both curves, and the searches for lower electronic states (144 atoms): 292 s on one H100.", "DD-r²SCAN relaxation of the perfect supercell, and band edges in the primitive cell, in our DFT code (144 atoms): 17 s on one H200.", "HISS in our DFT code: both charges' relaxations, the points of both curves, and the searches for lower electronic states (144 atoms): 353 s on one H100.", "HISS relaxation of the perfect supercell, and band edges in the primitive cell, in our DFT code (144 atoms): 49 s on one H200.", "r²SCAN in our DFT code: both charges' relaxations, the points of both curves, and the searches for lower electronic states (144 atoms): 817 s on 32 vCPUs (AMD EPYC).", "r²SCAN relaxation of the perfect supercell, and band edges in the primitive cell, in our DFT code (144 atoms): 20 s on 32 vCPUs (AMD EPYC)."]}